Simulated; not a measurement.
{"formula": "NbVSe4", "space_group": "P2/m", "property": "one free layer's structure and bands, and the energy to peel it off the crystal", "method": {"name": "r²SCAN+rVV10", "program": "dft", "known_error": "Layers with moments or a Hubbard U are all but untested against measurement, and in our tests of r²SCAN+rVV10 on others its exfoliation energies lay within the wide scatter of measurements for three crystals and 35% under the one measurement for a fourth, and of gapless layers only graphene has been compared, whose work function it put 0.3 eV too low."}, "notes": ["The layer's values leave out spin–orbit coupling.", "The free layer keeps the order of spins that it has within the crystal, and no other was tried.", "r²SCAN can give a metal moments that the real one lacks, so the layer's may be false, and so may the bands that it has with them.", "The crystal's spins or orbitals distort it. The bulk structure given here averages that out, but the layer keeps it, and its strain and contacts are counted from the distorted crystal.", "The shortest contact between the crystal's layers is Se–Se.", "The layer was relaxed with about 14 Å of vacuum between its images, keeping its symmetry, and wasn't tested for distortions or unstable vibrations. Its cell is converged to about 0.3% by its stress, with any steps made between relaxations in fixed cells.", "The space group and the ground state are the bulk crystal's, as are the sizes of the errors in the later notes, though their warnings about the method hold for the layer too.", "The remaining notes are on the crystal's structure and ground state.", "Without a U, r²SCAN+rVV10 can turn an insulating sulfide or selenide with moments into a metal, as r²SCAN did GaV₄S₈ in our tests, though most such metals had no gap in HSE06 either.", "r²SCAN+rVV10 can give a metal moments that are too large, or that the real one lacks, and can choose the wrong order."], "caution": "Some of these results are doubtful; see the notes after them.", "values": {"exfoliation_energy_meV_per_Å2": 21.5, "exfoliation_energy_meV_per_atom": 74, "exfoliation_energy_from_a_better_stacking_meV_per_Å2": 23.4, "layer_band_gap_eV": 0.0, "layer_states_at_fermi_level_per_eV_per_atom": 0.25, "layer_band_overlap_eV": 0.21, "layer_work_function_eV": 5.45, "layer_magnetic_order": "antiferromagnetic", "layer_thickness_between_outermost_nuclei_Å": 3.24, "layer_strain_when_freed_percent": 0.0, "layer_spacing_in_the_crystal_Å": 6.38, "shortest_contact_between_layers_Å": 3.7}, "structure": {"free_layer": {"layer_group_in_its_standard_setting": "p2/m11", "cell": {"a": 3.447, "b": 12.02, "gamma": 90.0}, "columns": ["element", "x", "y", "height_Å", "moment_within_its_sphere_μB"], "atoms": [["Nb", 0.0, 0.0, 0.0, 0.0], ["Nb", 0.0, 0.5, 0.0, 0.0], ["V", 0.5, 0.25, 0.0, 1.49], ["V", 0.5, 0.75, 0.0, -1.49], ["Se", 0.5, 0.4135, -1.619, -0.01], ["Se", 0.5, 0.9134, -1.619, 0.01], ["Se", 0.0, 0.1702, -1.573, -0.05], ["Se", 0.0, 0.6702, -1.573, 0.05], ["Se", 0.0, 0.3298, 1.573, -0.05], ["Se", 0.0, 0.8298, 1.573, 0.05], ["Se", 0.5, 0.0865, 1.619, -0.01], ["Se", 0.5, 0.5866, 1.619, 0.01]], "relaxed_in": "r²SCAN+rVV10"}, "bulk_crystal": {"cell": {"a": 6.01, "b": 3.447, "c": 6.685, "beta": 107.27}, "sites": [["Nb", "1a", 0, 0, 0], ["V", "1e", 0.5, 0.5, 0], ["Se", "2m", 0.2588, 0, 0.7534], ["Se", "2n", 0.2564, 0.5, 0.2533]], "relaxed_in": "r²SCAN+rVV10", "starting_structure": "a calculated one from the Alexandria database"}}, "ground_state": {"method": "r²SCAN+rVV10", "program": "dft", "energy_above_hull_meV_per_atom": 34, "magnetic_order": "antiferromagnetic"}, "notes_on_the_results": {"notes": ["By an estimate from runs of rigid layers, the crystal would gain 1.8 meV/Å² by sliding its layers to another stacking.", "The layer's bands overlap only slightly, and the method makes gaps too narrow, so the real layer may have one.", "The cell given is the layer's magnetic one, with 2 times the area of its chemical cell.", "The remaining notes are on the crystal's structure and ground state.", "In its magnetic order, a distortion shifts atoms by up to 0.01 Å, which is averaged out in the structure that is given."]}, "run_times": {"this_property": ["r²SCAN+rVV10 single point, 11 runs (spin-polarised): from 20 s (12 atoms, 80 k-points, cell with vacuum) to 3.6 min (24 atoms, 480 k-points) on 16 vCPUs, summing to 23 min.", "r²SCAN+rVV10 relaxation in a fixed cell, 3 runs (12 atoms, 80 k-points, spin-polarised, cell with vacuum): from 32 s (3 steps) to 37 s (4 steps) on 16 vCPUs (AMD EPYC), summing to 1.7 min.", "r²SCAN+rVV10 single point with band energies, 3 runs (12 atoms, 80 k-points, spin-polarised, cell with vacuum): from 23 s (bands at 20 k-points) to 87 s (bands at 109 k-points) on 16 vCPUs (AMD EPYC), summing to 2.4 min.", "Together these used 7.1 vCPU-hours."]}}